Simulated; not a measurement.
{"formula": "LaBiO4", "space_group": "P2_1/c", "property": "vacancy", "of": {"defect": "La vacancy", "charge": 0}, "method": {"name": "r²SCAN supercell, relaxed in a fixed cell", "program": "dft", "known_error": "In 25 pure metals the vacancy's energy was 0.3 eV from the measured one on average and up to 1.1 eV off, and five vacancies other than O's in compounds with a gap were 0.2 to 1.1 eV too low; no alloy or metallic compound was checked, and of magnetic compounds only two oxides, whose O vacancies were 0.3 and 0.9 eV too high."}, "notes": ["It is in a supercell of 96 atoms that repeats every 11.4 Å.", "In the compound the chemical potential of La is at most its element's, and wherever it is lower, the vacancy costs less by as much.", "Only the neutral defect was calculated, though in a crystal with a gap a charged one may cost less.", "The values leave out spin–orbit coupling.", "The remaining notes are on the crystal's structure and ground state.", "The gap in r²SCAN is typically 20 to 30% too narrow, by our tests."], "values": {"formation_energy_with_its_atom_put_in_its_element_eV": 13.86, "the_same_with_no_atom_moved_eV": 16.39, "element_as": "double hcp La (space group P6_3/mmc)", "change_of_net_moment_muB": 1.0}, "structure": {"cell": {"a": 7.945, "b": 5.706, "c": 8.001, "beta": 99.07}, "sites": [["La", "4e", 0.1429, 0.2323, 0.3959], ["Bi", "4e", 0.3375, 0.7304, 0.191], ["O", "4e", 0.1169, 0.5146, 0.1681], ["O", "4e", 0.1631, 0.5036, 0.626], ["O", "4e", 0.3283, 0.6259, 0.9365], ["O", "4e", 0.4305, 0.0958, 0.8063]], "relaxed_in": "r²SCAN", "starting_structure": "a calculated one from the Alexandria database"}, "ground_state": {"method": "r²SCAN", "program": "dft", "energy_above_hull_meV_per_atom": 0, "magnetic_order": "none"}, "notes_on_the_results": {"notes": ["Relaxing moves the nearest atoms: 8 O by between 1.08 Å inwards and 0.44 Å outwards. That counts only the distance from the site, and the whole move is up to 2.10 Å. The distances that shorten by 0.4 Å or more, to under 3.6 Å, are 1 O–O from 3.62 to 1.28 Å, 1 La–O from 4.56 to 3.42 Å, 1 Bi–O from 4.51 to 3.11 Å, 1 O–O from 3.75 to 3.30 Å and 1 O–O from 4.82 to 3.43 Å.", "The crystal's gap in r²SCAN is 1.34 eV, and the vacancy leaves 1.0 electrons in it, about 0.8 eV above the valence band. Further filled levels lie up to about 0.3 eV above the valence band.", "One La lies 7.9 Å away, about as far as the supercell reaches, yet its bond to one O, which is 5.7 Å from the defect, goes from 2.84 to 2.96 Å. So the distortion may be that of the defect and its copies together, and a lone one's may differ. A learned potential (PET-OMat) gave DFT its first guess. It also pushed the atoms around this vacancy to look for other minima, and the lowest that it reached in that way led DFT to the form that counts. Such a search can miss a still lower one. Eight further starting structures for DFT had a new bond between two of the vacancy's anions, or one anion moved into the empty site. Those gave no clearly lower form. Also relaxed: the same site from a starting structure with an anion in the empty site, 0.58 eV higher (its largest move is O's 1.55 Å, its shortest new contact is O–O at 1.32 Å and its highest filled level lies about 0.7 eV above the valence band); the same site from a starting structure with bonded anions, 0.64 eV higher (its largest move is O's 2.48 Å, its shortest new contact is O–O at 1.21 Å and its highest filled level lies about 0.8 eV above the valence band); the same site from a starting structure with an anion in the empty site, 0.69 eV higher (its largest move is O's 2.15 Å, its shortest new contact is O–O at 1.39 Å and its highest filled level lies about 0.4 eV above the valence band); the same site from a starting structure with bonded anions, 0.83 eV higher; the same site from a starting structure with bonded anions, 0.89 eV higher; the same site from a starting structure with an anion in the empty site, 0.89 eV higher; the same site from a starting structure with bonded anions, 1.22 eV higher; the same site from the undistorted crystal, 1.53 eV higher."]}, "run_times": {"this_property": ["The learned potential PET-OMat, relaxations of a supercell with a vacancy (95 atoms, 1 defect position): 2.1 min on 16 vCPUs (AMD EPYC).", "r²SCAN relaxation in a fixed cell, 20 runs (4 k-points): from 27 s (95 atoms, 6 steps) to 5.6 min (95 atoms, spin-polarised, 17 steps) on 16 vCPUs, summing to 50 min.", "r²SCAN single point, 24 runs: from 10 s (24 atoms, 64 k-points) to 5.4 min (95 atoms, 16 k-points, spin-polarised) on 16 vCPUs (Intel Xeon), summing to 34 min.", "Together these used 23 vCPU-hours.", "Its runs, timed or not, include those on the perfect crystal, but not any shared ones behind its element's energy."]}}